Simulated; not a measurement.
{"formula": "K2SBr2Cl4", "space_group": "I4/m", "property": "spin–orbit splittings at the band edges", "method": {"name": "r²SCAN with spin–orbit coupling", "program": "dft", "known_error": "In our tests on 11 semiconductors with no atom heavier than tellurium, r²SCAN's split-off energies were typically 5% under the measured ones (in Carrier and Wei, arXiv:cond-mat/0403409), while its gaps are usually too narrow, and its spin splittings have had only one test against measurement (Sakano et al., arXiv:1205.3005)."}, "notes": ["The bands, and so the gap, were made self-consistent with spin–orbit coupling, with no atom moved.", "The crystal has an inversion, which with time reversal keeps every level twofold, so no band's spins are split.", "Coordinates of k are in the reciprocal axes of the conventional cell.", "The remaining notes are on the crystal's structure and ground state.", "The gap of a halide in r²SCAN+rVV10 is typically 25 to 35% too narrow, by our tests."], "structure": {"cell": {"a": 6.884, "c": 10.027}, "sites": [["K", "4d", 0, 0.5, 0.25], ["S", "2a", 0, 0, 0], ["Br", "4e", 0, 0, 0.2486], ["Cl", "8h", 0.208, 0.2663, 0]], "relaxed_in": "r²SCAN+rVV10", "starting_structure": "a calculated one, made by putting other elements into a structure from the Materials Project or the Crystallography Open Database and relaxing it with the learned potential PET-OMat"}, "values": {"r²SCAN_gap_without_the_coupling_eV": 1.82, "r²SCAN_gap_with_the_coupling_eV": 1.81, "valence_top_at": "zone-boundary point k = (0, 0, 1)", "conduction_bottom_at": "zone-boundary point k = (0.5, 0, 0.5)", "valence_spin_splitting_meV": 0, "valence_spin_splitting_coefficient_α_eV_Å": 0, "conduction_spin_splitting_meV": 0, "conduction_spin_splitting_coefficient_α_eV_Å": 0}, "ground_state": {"method": "r²SCAN+rVV10", "program": "dft", "energy_above_hull_meV_per_atom": 17, "magnetic_order": "none"}, "notes_on_the_results": {"notes": ["Without the coupling, neither edge is a threefold level that lies clear of the other bands, so no split-off energy is given."]}, "run_times": {"this_property": ["r²SCAN single point, 2 runs (9 atoms): 8 s (4×4×4 k-mesh) and 12 s (200 k-points) on 4 vCPUs (Intel Xeon).", "r²SCAN single point with band energies, 2 runs (9 atoms, 4×4×4 k-mesh): 13 s (bands at 10 k-points) and 20 s (bands at 42 k-points) on 4 vCPUs (Intel Xeon).", "r²SCAN+SOC single point with band energies (9 atoms, 4×4×4 k-mesh, with a search for the band edges over many further k-points): 11 s on 16 vCPUs (Intel Xeon).", "Together these used 6.5 vCPU-minutes."]}}